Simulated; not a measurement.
{"formula": "TlMnHfS3", "space_group": "Cmcm", "property": "Bader charges", "method": {"name": "r²SCAN, with Bader's analysis of the density", "program": "our DFT code", "known_error": "In our tests on over 100 crystals, our DFT code's and VASP's mean charges of an element differed by 0.01 e in the median, and by about 0.3 e at most, in perchlorates, where our DFT code's match a calculation with all the electrons."}, "notes": ["Sites are numbered by element in the order of the structure's list, and are given only where an element's atoms differ by 0.05 e or more.", "A Bader charge is not an oxidation state: in a salt it's usually smaller, and in an alloy it also counts how the atoms share the space.", "Our own script averages the atoms' charges, and gives any maximum of the density on a bond between two like atoms of a non-metal or metalloid to those atoms.", "Electrons between the atoms, as in an electride, count as an atom's unless the density has a maximum there.", "The values leave out spin–orbit coupling.", "The remaining notes are on the crystal's structure and ground state.", "Without a U, r²SCAN can turn an insulating sulfide or selenide with moments into a metal, as r²SCAN did GaV₄S₈ in our tests, though most such metals had no gap in HSE06 either.", "r²SCAN can give a metal moments that are too large, or that the real one lacks, and can choose the wrong order."], "caution": "The crystal's structure or ground state is in some doubt; see the notes after the results.", "structure": {"cell": {"a": 3.738, "b": 14.245, "c": 9.927}, "sites": [["Tl", "4c", 0, 0.2619, 0.25], ["Mn", "4c", 0, 0.5508, 0.25], ["Hf", "4a", 0, 0, 0], ["S", "4c", 0, 0.9467, 0.25], ["S", "8f", 0, 0.3771, 0.5392]], "relaxed_in": "r²SCAN", "starting_structure": "a calculated one from the Open Quantum Materials Database"}, "values": {"mean_charges_e": {"Tl": 0.65, "Mn": 0.99, "Hf": 2.06, "S": -1.23}, "charges_of_unlike_sites_e": {"S1": -1.27, "S2": -1.21}, "mean_basin_volumes_Å3": {"Tl": 28.6, "Mn": 12.2, "Hf": 12.9, "S": 26.1}}, "ground_state": {"method": "r²SCAN", "program": "our DFT code", "energy_above_hull_meV_per_atom": 70, "magnetic_order": "antiferromagnetic", "kind_of_order_is_decided_in_this_method": false}, "notes_on_the_results": {"notes": ["The remaining notes are on the crystal's structure and ground state.", "The magnetic order is undecided, since the lowest states are too close to rank with confidence."]}, "run_times": {"this_property": ["Our DFT code, r²SCAN single point with Bader charges (24 atoms, 216 k-points, spin-polarised): 1.7 min on 16 vCPUs (Intel Xeon)."]}}